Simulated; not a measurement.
{"formula": "Fe2(SeO3)3", "space_group": "P6_3/m", "property": "lattice thermal conductivity", "of": {"temperature_K": 300}, "method": {"name": "the phonons' Boltzmann equation with three-phonon, four-phonon and isotope scattering but none by spins, and wave-like tunnelling between branches, on forces from r²SCAN+U", "program": "The DFT code, phono3py 4.13 and FourPhonon 1.3, with our own scripts for the force constants", "known_error": "In our test of r²SCAN near 300 K on 44 crystals that are bonded in three dimensions, it lay typically 13% above single crystals' measured values and 50% above polycrystals', and one in ten was off by a factor of 2. None of those was a metal or a magnet, or held hydrogen."}, "notes": ["The conductivity is a mean over directions, for the perfect lattice as it is at 0 K, whether or not that survives to this temperature.", "The force constants were fitted to the forces in 50 randomly displaced supercells, with Born charges found by perturbation theory with PBEsol+U, on the crystal as relaxed in that, with a U of 3.5 eV on Fe.", "The forces are those of the antiferromagnetic state that was calculated, at 0 K. Heat that the spins carry is left out, and so is their scattering of phonons. That scattering would lower the lattice's part, above all where the spins are disordered. In our test at 300 K, MnF₂, MnO and MnTe, and NiO and Fe₂O₃ with a U, came out at 0.7 to 1.4 times their measured conductivities, but Cr₂O₃ at 3.4 times.", "The strongest bonds set the cubic forces' share, which says little of a loosely held atom.", "The carriers' medians are weighted by the heat that each mode carries, and that of the free path needn't be the product of the other two. These medians follow whichever modes still carry the heat, so more scattering can raise them.", "The carriers' speed along a direction is only its part that way, and the figures that name no direction are of the mean.", "Branches are counted from the lowest at each wavevector.", "The phonons' mesh has 175 wavevectors, and a listed mode's share of the heat is that of all its equivalent wavevectors together. The modes nearest Γ also stand for the longer waves that the mesh misses, so their shares, and those of the lowest frequencies, depend on the mesh.", "Tunnelling between branches is in the conductivity, and is left out of the shares of the heat and of the medians.", "The grains' walls are taken to scatter every phonon. The values by axis within one grain have the bulk crystal's tunnelling.", "An element's sites are numbered in the order in which the structure lists them.", "The heat capacity and the diffusivity too are the vibrations' alone.", "Wavevectors q are in the reciprocal axes of the conventional cell.", "The remaining notes are on the crystal's structure and ground state.", "In our tests on oxides, the gap in r²SCAN with a U missed measured ones by 0.5 eV on average, and was about as often too wide as too narrow.", "r²SCAN+U can choose the wrong magnetic order, or give one to a crystal that really has none."], "structure": {"cell": {"a": 7.942, "c": 7.371}, "sites": [["Fe", "4f", "1/3", "2/3", 0.0467], ["Se", "6h", 0.3056, 0.0331, 0.25], ["O", "6h", 0.1203, 0.5221, 0.25], ["O", "12i", 0.1781, 0.7599, 0.5706]], "relaxed_in": "r²SCAN+U (U = 2.5 eV on Fe)", "starting_structure": "a measured one from the Crystallography Open Database"}, "values": {"conductivity_W_per_m_K": 3.2, "conductivity_by_axis_W_per_m_K": {"a": 1.7, "b": 1.7, "c": 6.1}, "isotopically_pure_conductivity_W_per_m_K": 3.2, "conductivity_in_100_nm_grains_W_per_m_K": 2.2, "conductivity_by_axis_within_one_100_nm_grain_W_per_m_K": {"a": 1.2, "b": 1.2, "c": 4.3}, "frequency_below_which_heat_is_carried_in_100_nm_grains_cm-1": {"50%": 50, "90%": 143}, "percent_of_heat_by_the_lowest_three_branches_in_100_nm_grains": 70, "lattice_thermal_diffusivity_mm2_per_s": 1.4, "isochoric_heat_capacity_MJ_per_m3_K": 2.19, "heat_carriers": {"median_free_path_nm": 34, "median_speed_km_per_s": 2.3, "median_lifetime_ps": 12, "percent_of_heat_capacity_that_carries_half_the_heat": 0.8}, "heat_carriers_along_the_best_direction": {"median_speed_km_per_s": 2.3, "median_lifetime_ps": 11, "percent_of_heat_capacity_that_carries_half_the_heat": 0.66}, "heat_carriers_along_the_worst_direction": {"median_speed_km_per_s": 1.4, "median_lifetime_ps": 18, "percent_of_heat_capacity_that_carries_half_the_heat": 0.3}, "frequency_below_which_heat_is_carried_cm-1": {"50%": 43, "90%": 131}, "percent_of_heat_by_frequency_cm-1": {"0 to 20": 6, "20 to 40": 40, "40 to 60": 24, "60 to 80": 13, "80 to 100": 3, "100 to 120": 2, "120 to 140": 4, "140 to 160": 2, "160 to 180": 2, "over 180": 4}, "percent_of_heat_by_branch": {"1": 19, "2": 25, "3": 35, "4": 3, "5": 1, "6": 1, "7 to 84": 16}, "modes_that_carry_the_most_heat": [{"branch": 3, "at": "q = (0, 0, 1/7)", "equivalent_wavevectors": 2, "frequency_cm-1": 34, "speed_km_per_s": 5.2, "lifetime_ps": 66, "percent_of_heat": 9.8}, {"branch": 3, "at": "q = (1/5, 0, 1/7)", "equivalent_wavevectors": 12, "frequency_cm-1": 45, "speed_km_per_s": 4.2, "lifetime_ps": 12, "percent_of_heat": 8.9}, {"branch": 2, "at": "q = (1/5, 0, 1/7)", "equivalent_wavevectors": 12, "frequency_cm-1": 29, "speed_km_per_s": 2.4, "lifetime_ps": 34, "percent_of_heat": 7.7}, {"branch": 3, "at": "q = (1/5, 0, 0)", "equivalent_wavevectors": 6, "frequency_cm-1": 32, "speed_km_per_s": 2.9, "lifetime_ps": 24, "percent_of_heat": 5.1}, {"branch": 3, "at": "q = (1/5, 0, 2/7)", "equivalent_wavevectors": 12, "frequency_cm-1": 72, "speed_km_per_s": 4.4, "lifetime_ps": 7.6, "percent_of_heat": 4.7}, {"branch": 1, "at": "q = (1/5, 0, 1/7)", "equivalent_wavevectors": 12, "frequency_cm-1": 22, "speed_km_per_s": 2.0, "lifetime_ps": 25, "percent_of_heat": 4.1}, {"branch": 2, "at": "q = (1/5, 0, 0)", "equivalent_wavevectors": 6, "frequency_cm-1": 23, "speed_km_per_s": 2.2, "lifetime_ps": 27, "percent_of_heat": 3.4}, {"branch": 1, "at": "q = (1/5, 0, 0)", "equivalent_wavevectors": 6, "frequency_cm-1": 16, "speed_km_per_s": 1.6, "lifetime_ps": 46, "percent_of_heat": 2.9}], "heat_capacity_weighted_anharmonic_linewidth_percent_of_frequency": 3.0, "cubic_forces_at_classical_thermal_displacements_percent_of_harmonic": 16, "four_phonon_percent_of_heat_carrying_phonons_scattering": 12, "tunnelling_percent_of_conductivity": 11}, "ground_state": {"method": "r²SCAN+U", "program": "dft", "energy_above_hull_meV_per_atom": 0, "magnetic_order": "antiferromagnetic"}, "notes_on_the_results": {"notes": ["The conductivity would be 13% higher without four-phonon scattering, and 1% lower in the relaxation-time approximation.", "Our own correction for the longest sound waves, which phono3py's mesh samples poorly, gives 14% of the conductivity.", "Tunnelling isn't calculated again for the mean values without four-phonon scattering, with one isotope of each element and in grains, but is held at 0.34 W/(m K).", "By the fitted force constants, the lowest optical mode at Γ is 76 cm⁻¹, with 62% of its kinetic energy on O (55% on O2), 23% on Fe and 15% on Se; and the lowest mode of the waves that double the cell, at M, is 30 cm⁻¹, moving the atoms mostly perpendicular to c, with 46% of its kinetic energy on Se, 29% on O (20% on O2) and 26% on Fe. Under 40 cm⁻¹ the fit can be off by tens of cm⁻¹, and can hide a weak instability.", "A separate calculation of its harmonic spectrum, by frozen waves, found no imaginary mode at its own wavevectors."]}, "run_times": {"this_property": ["Drawing of randomly displaced supercells: 2 s on 4 vCPUs (AMD EPYC).", "r²SCAN+U single point, 54 runs (spin-polarised): from 17 s (84 atoms, 2 k-points) to 1.8 min (140 atoms, 6 k-points) on 16 vCPUs, summing to 44 min.", "PBEsol+U single point (28 atoms, 3×3×3 k-mesh, spin-polarised): 19 s on 4 vCPUs (AMD EPYC).", "PBEsol+U single point (28 atoms, 5×5×5 k-mesh, spin-polarised): 20 s on 16 vCPUs (AMD EPYC).", "PBEsol+U relaxation (28 atoms, 3×3×3 k-mesh, spin-polarised, 6 steps): 15 s on 16 vCPUs (AMD EPYC).", "PBEsol+U single point with band energies, 4 runs (28 atoms, 5×5×5 k-mesh, spin-polarised): from 23 s (bands at 21 k-points) to 45 s (bands at 59 k-points) on 16 vCPUs (AMD EPYC), summing to 2.1 min.", "PBEsol+U DFPT permittivity and Born charges with their ground state (28 atoms, 4×4×4 k-mesh, 4×4×4 k-mesh for the field's response in a reduced basis, spin-polarised): 8.4 min on 32 vCPUs (AMD EPYC).", "phono3py and FourPhonon, phonon Boltzmann transport with three-phonon scattering and randomly sampled four-phonon processes, after a fit of force constants to given forces (28 atoms, 175 three-phonon q-points): 3.1 min on 16 vCPUs (AMD EPYC).", "Together these used 18 vCPU-hours."]}}